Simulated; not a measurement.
{"formula": "CoGeTeO6", "space_group": "P-31c", "property": "altermagnetism and spin splitting", "method": {"name": "r²SCAN+U (U = 2.3 eV on Co)", "program": "dft", "known_error": "Its classing of a given order agreed with a second analysis for all 137 antiferromagnets in our tests, and r²SCAN overstated the largest splitting by 40% in the one metal that we set against photoemission (Yang et al., arXiv:2405.12575)."}, "notes": ["These values belong to the calculated collinear order, which may well not be the real one, and another order would have others.", "In the calculated order, spins are opposed in all of the Co–Co pairs at 4.50 Å and in none at 4.99 Å. The real crystal's pattern can be another.", "A mean splitting is over a k-mesh with points where symmetry allows no splitting, which in our tests made it typically 5% too low, and can hide most of a small one.", "The remaining notes are on the crystal's structure and ground state.", "In our tests on oxides, the gap in r²SCAN with a U missed measured ones by 0.5 eV on average, and was about as often too wide as too narrow.", "r²SCAN+U can choose the wrong magnetic order, or give one to a crystal that really has none."], "values": {"is_altermagnet": true, "largest_spin_moment_within_a_sphere_μB": 2.68, "wave_type": "g", "mean_splitting_in_the_top_1_eV_of_filled_states_eV": 0.008, "mean_splitting_in_the_bottom_1_eV_of_empty_states_eV": 0.003, "largest_splitting_in_those_filled_states_eV": 0.068, "is_clearly_below_other_sorts_of_order": null, "best_other_order_less_best_altermagnet_meV_per_magnetic_atom": 1.8}, "structure": {"cell": {"a": 4.988, "c": 9.003}, "sites": [["Co", "2b", 0, 0, 0], ["Ge", "2c", "1/3", "2/3", 0.25], ["Te", "2d", "2/3", "1/3", 0.25], ["O", "12i", 0.0049, 0.3599, 0.1346]], "relaxed_in": "r²SCAN+U (U = 2.3 eV on Co)", "starting_structure": "a calculated one from the Alexandria database"}, "ground_state": {"method": "r²SCAN+U", "program": "dft", "energy_above_hull_meV_per_atom": 16, "magnetic_order": "antiferromagnetic"}, "notes_on_the_results": {"notes": ["It is an altermagnet, of g-wave type. No translation or inversion takes one spin's atoms to the other's, but a twofold rotation does. So the two spins' bands are split, with a sign that changes across four surfaces through Γ. Of the orders that were searched, the best that isn't an altermagnet lies 1.8 meV per Co higher. That compares the best order of each sort on the structure and k-points of the search's rougher runs, and so leaves out what each gains by relaxing. An order that alternates from cell to cell is no altermagnet. For each of the 3 distinct ways to double the cell, the one that is most like this order was also run, with no atom moved from this order's own relaxed structure. The lowest of those, which alternates across the (101) planes, lies 2.8 meV per Co higher. The energy that is given for the best other order counts the lowest of the doubled cells too.", "The splittings leave out spin–orbit coupling, and are between each band and the same band of the other spin at its k-point. The largest splitting found in the top 1 eV of the filled states is 0.068 eV, between −0.86 and −0.79 eV from the valence top, at a point near k = (0.39, −0.11, 0.11). Bands are paired in order of energy, which understates a splitting where they cross. Here k is in the reciprocal axes of the conventional cell."]}, "run_times": {"this_property": ["r²SCAN+U single point, 4 runs (spin-polarised): from 10 s (18 atoms, 144 k-points) to 34 s (36 atoms, 72 k-points) on 16 vCPUs (AMD EPYC), summing to 88 s."]}}